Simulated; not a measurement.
{"formula": "Ca6Au5P", "space_group": "Cmmm", "property": "electric field gradients and quadrupole couplings", "method": {"name": "r²SCAN", "program": "dft", "known_error": "These runs use's own PAW data, which differ from the ground state's."}, "notes": ["The gradients are for atoms at rest. Vzz is the tensor's principal value of largest size. A coupling is the size of eQVzz/h, for the isotope's tabulated quadrupole moment Q (Stone, IAEA, INDC(NDS)-0833, 2021). A site's number counts its element's sites in the structure's order.", "Spin–orbit coupling is left out, which can move the gradients at and beside Au. In our tests it moved some heavy elements' by next to nothing, and Bi's in Bi₂Se₃ by over half."], "caution": "Some of these results are doubtful; see the notes after them.", "structure": {"cell": {"a": 5.027, "b": 15.395, "c": 7.186}, "sites": [["Ca", "4k", 0, 0, 0.2581], ["Ca", "8n", 0, 0.3384, 0.2498], ["Au", "2b", 0.5, 0, 0], ["Au", "4i", 0, 0.1683, 0], ["Au", "4j", 0, 0.1795, 0.5], ["P", "2c", 0.5, 0, 0.5]], "relaxed_in": "r²SCAN", "starting_structure": "a calculated one from the Alexandria database"}, "values": {"sites": {"Ca1": {"Vzz_1e21_V_per_m2": 0.6, "asymmetry": 0.39, "isotope": "43Ca", "quadrupole_coupling_size_MHz": 0.59, "highest_NQR_line_MHz": 0.125}, "Ca2": {"Vzz_1e21_V_per_m2": -0.37, "asymmetry": 0.84, "isotope": "43Ca", "quadrupole_coupling_size_MHz": 0.361, "highest_NQR_line_MHz": 0.072}, "Au1": {"Vzz_1e21_V_per_m2": 17.5, "asymmetry": 0.08, "Vzz_axis": "along c", "isotope": "197Au", "quadrupole_coupling_size_MHz": 231, "highest_NQR_line_MHz": 116}, "Au2": {"Vzz_1e21_V_per_m2": -5.56, "asymmetry": 0.14, "Vzz_axis": "along b", "isotope": "197Au", "quadrupole_coupling_size_MHz": 73.5, "highest_NQR_line_MHz": 36.9}, "Au3": {"Vzz_1e21_V_per_m2": -9.7, "asymmetry": 0.09, "Vzz_axis": "along c", "isotope": "197Au", "quadrupole_coupling_size_MHz": 128, "highest_NQR_line_MHz": 64.2}, "P": {"Vzz_1e21_V_per_m2": -0.21, "asymmetry": 0.28}}}, "ground_state": {"method": "r²SCAN", "program": "dft", "energy_above_hull_meV_per_atom": 53, "magnetic_order": "none"}, "notes_on_the_results": {"notes": ["By Löwdin's projections in the DFT code, Au1's d orbitals hold 9.71 electrons, and dxy + dx²−y² − (dxz + dyz)/2 − dz² is −0.02, with z along the axis of Vzz; Au2's d orbitals hold 9.70 electrons, and dxy + dx²−y² − (dxz + dyz)/2 − dz² is 0.00, with z along the axis of Vzz; Au3's d orbitals hold 9.72 electrons, and dxy + dx²−y² − (dxz + dyz)/2 − dz² is +0.01, with z along the axis of Vzz. These counts move charge from anions to cations, so they compare only between sites with like neighbours, and to about 0.03 electron. A positive imbalance makes Vzz more positive, but uneven p orbitals, which aren't counted, often outweigh it.", "The gradient at Au1, Au2 and Au3 is less sure than the known error says. Those of linear gold(I) were 11 to 38% too small, and those of square-planar gold(III) up to 1.9 mm/s off, most of all where the measured one is near zero.", "At Ca1, Ca2 and P, a coarser mesh of k-points may change the gradient by up to a quarter, or by 0.04 × 10²¹ V/m² where it is small.", "Where the asymmetry is near 1, Vzz's sign and axis say little."]}, "run_times": {"this_property": ["r²SCAN single point with electric field gradients (12 atoms, 648 k-points): 2.4 min on 4 vCPUs (Intel Xeon).", "r²SCAN single point with electric field gradients on a coarser k-mesh as a check (12 atoms, 320 k-points): 40 s on 4 vCPUs (Intel Xeon).", "r²SCAN single point (12 atoms, 320 k-points): 19 s on 16 vCPUs (AMD EPYC).", "Together these used 17 vCPU-minutes."]}}